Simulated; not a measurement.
{"formula": "K2Sn(NH2)6", "space_group": "R-3", "property": "point defect", "of": {"defect": "H vacancy", "site": ["H", "18f", 0.0421, 0.7636, 0.2957]}, "method": {"name": "r²SCAN supercell at one k-point, searched from several starting structures in PBEsol, corrected for its size, and set against HSE06's band edges", "program": "VASP 6.6.1, with our DFT code for the band edges and the permittivity, and pydefect 0.10.1 for the correction"}, "notes": ["The remaining notes are on the crystal's structure and ground state.", "The gap in r²SCAN is typically 20 to 30% too narrow, by our tests."], "caution": "Some of these results are doubtful; see the notes after them.", "values": {"host_band_gap_eV": 3.84, "stable_charges": [1, 0, -1], "transition_levels": [{"charges": "+1/0", "above_valence_band_eV": 1.82, "below_conduction_band_eV": 2.01}, {"charges": "0/-1", "above_valence_band_eV": 2.72, "below_conduction_band_eV": 1.12}], "formation_energy_with_fermi_level_at_valence_band_top_eV": {"+1": 0.09, "0": 1.91, "-1": 4.63}, "formation_energy_with_fermi_level_in_mid_gap_eV": 1.91, "growth_for_these_energies": {"chemical_potentials_from_elements_at_0_K_eV": {"H": -0.35}, "in_equilibrium_with": ["solid K₆Sn₂₅ from the Materials Project", "solid K(NH₃)₂NH₂ from the Materials Project", "solid KSn from the Materials Project"]}, "unpaired_electrons": {"+1": 0, "0": 1, "-1": 0}, "capture_of_a_carrier": {"charge_before": -1, "captures": "hole", "zero_phonon_line_eV": 2.72, "relaxation_energy_eV": 0.85, "mean_phonon_energy_meV": 60, "huang_rhys_factor": 14.3, "classical_barrier_to_nonradiative_capture_eV": 1.02, "emission_peak_if_radiative_eV": 1.87, "emission_width_at_300_K_eV": 0.59}}, "structure": {"cell": {"a": 6.317, "c": 20.026}, "sites": [["K", "6c", 0, 0, 0.178], ["Sn", "3a", 0, 0, 0], ["N", "18f", 0.003, 0.2795, 0.0657], ["H", "18f", 0.0421, 0.7636, 0.2957], ["H", "18f", 0.0692, 0.5534, 0.2584]], "relaxed_in": "r²SCAN", "starting_structure": "a calculated one from the Materials Project"}, "ground_state": {"method": "r²SCAN", "program": "our DFT code", "energy_above_hull_meV_per_atom": 0, "magnetic_order": "none"}, "notes_on_the_results": {"notes": ["Charges from +1 to −1 were calculated, in a supercell of 84 atoms whose images lie 9.9 Å apart. There, at one mean-value k-point, away from Γ, VASP relaxed seven defect structures with PBEsol, and then, with r²SCAN, the best at each charge that the defect held. A relaxation stops, often at its first step in the second functional, once it is predicted to gain under 4 meV more in the first or 8 meV in the second, and that gain is counted. One that runs out of steps may have up to 50 meV left. The size correction (after Kumagai and Oba) uses a static permittivity of 4.7 to 5.3 by axis. Of two sites it is on the one that is lowest at a charge of −1, by 0.04 eV in PBEsol. Its other charges were started only there, and on another site its levels may differ.", "Aligned by the mean electrostatic potential, HSE06's valence-band top lies 0.60 eV below r²SCAN's, and its conduction-band bottom 0.27 eV above r²SCAN's, whose gap is 2.96 eV with the supercell's settings. These values leave out spin–orbit coupling, which hardly changes the ground state's gap. Unless it is said below, a deep level stays put while those edges move, so its depth changes by that edge's shift.", "At a charge of −1, its nearest N (at first 1.02 Å away) moves about 0.1 Å inwards. At a charge of 0, with one unpaired electron and 86% of the atoms' spin on one N, its nearest N (at first 1.02 Å away) moves about 0.05 Å outwards. At a charge of +1, one H atom nearby moves 2.0 Å, into the empty site (so that the vacancy is then on that atom's site), and then has 1 N at 1.02 Å, and two N have formed a bond of 1.48 Å.", "By these energies the crystal can't form from H₂ and N₂ at 1000 K and 1 bar (−0.71 eV for H and −1.03 eV for N), so the growth that needs the least of those gases is taken, whether or not it is the best.", "At a charge of −1 the defect can capture a hole from the valence-band top, which frees 2.72 eV. The atoms then move, by 3.1 amu^½ Å in mass-weighted distance, and give 0.85 eV to phonons, so the emission peaks at 1.87 eV. Of that relaxation, 0.37 eV is the correction for the cell's size, mostly for the ions' polarisation beyond it. The motion and its forces are only those within the cell. By the forces that set off that motion, the phonons' mean energy is 60 meV, and so the Huang–Rhys factor is 14. That makes the band 0.53 eV wide at half its height in the cold, and 0.59 eV at 300 K. The two states' parabolas cross 1.0 eV up, which is the classical barrier to capture without light. Any error in HSE06's gap passes into these energies. Stiff modes rule the phonons' mean energy, so the Huang–Rhys factor is a lower bound. The hole is taken from its band's edge, though by this method it first traps itself in this crystal, by 0.64 eV, which would lower the zero-phonon line by as much. In our tests in GaN, this method's emission peaks were 0.15 to 0.9 eV too low.", "At a charge of +1 the vacancy has moved from the site that is named to a neighbouring one, which may be of another kind. Only the nearest neighbours are listed, so longer bonds may be left out. HSE06 often makes so wide a gap too narrow, by a few tenths of an eV or, in the widest, by over 2 eV, so levels may lie further from one edge or both than is given, and one just inside the true gap may be missed. The edges' error also passes into the formation energies of charged states, and of those with a shallow or localised carrier."], "on_the_method": {"known_error": "This sort of defect wasn't checked systematically, but donors' levels deeper than 0.1 eV were 0.4 eV from measured ones on average, and anion vacancies' 0.6 eV; formation energies were 0.5 eV off for Schottky and Frenkel pairs, nearly all in halides, and a like calculation of neutral oxygen vacancies was 0.8 eV off."}}, "run_times": {"this_property": ["Our DFT code, r²SCAN single point (21 atoms, 50 k-points): 6 s on 4 vCPUs (AMD EPYC).", "Our DFT code, HSE06 single point (21 atoms, 50 k-points): 31 s on 16 vCPUs (AMD EPYC).", "Our DFT code, r²SCAN single point with band energies (21 atoms, 98 k-points, bands at 4 k-points): 9 s on 4 vCPUs (AMD EPYC).", "Our DFT code, r²SCAN DFPT Γ-point phonons, permittivity and Born charges with their ground state (21 atoms, 81 k-points, further k-points of its own for the field's response): 32 s on 16 vCPUs (AMD EPYC).", "pydefect, finite-size charge corrections, 9 runs: 2 to 3 s each on 4 vCPUs (AMD EPYC), summing to 25 s.", "Its runs, timed or not, include those on the perfect crystal, and any on an element, but not those behind its hull of competing phases."]}}